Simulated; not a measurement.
{"material": "amorphous Si₆₂B₁₇Y₁₁Al₁₀ oxynitride with 20% N", "nominal_atomic_percent": {"Al": 3.78, "B": 6.43, "N": 12.44, "O": 49.76, "Si": 23.44, "Y": 4.16}, "how_its_cells_were_made": "The learned potential PET-MAD-S 1.6 cooled 6 melts of about 100 atoms (starting temperature 4000 to 4300 K) at 110 to 120 K/ps, with its pressure corrected to DFT's, to 45% of their starting temperature, and then to 300 K in a few ps. VASP, in r²SCAN+rVV10 without spin, then relaxed each glass's atoms and volume at 0 K. Springs kept the hot anions from pairing. So fast a quench leaves more disorder than a real glass has, and the composition may really crystallise or unmix.", "caution": "Some of these results are doubtful; see the notes after them.", "cell": "Number 2 of 6. One cell's values scatter about the glass's.", "atoms_in_the_cell": {"Al": 4, "B": 7, "N": 13, "O": 51, "Si": 24, "Y": 4}, "structure": {"method": "A learned potential's quench, last relaxed in r²SCAN+rVV10 by our DFT code.", "cubic_cell_side_angstrom": 10.863, "positions_angstrom": {"Al": [[7.6, 3.64, 5.49], [7.84, 3.37, 8.57], [3.35, 8.16, 3.2], [8.4, 0.18, 8.58]], "B": [[2.52, 10.66, 3.47], [3.44, 7.33, 0.91], [10.63, 9.41, 6.42], [0.41, 5.08, 4.58], [2.41, 6.91, 7.7], [1.02, 0.35, 7.75], [5.16, 6.15, 10.4]], "N": [[0.5, 3.44, 9.27], [4.2, 1.17, 9.08], [4.42, 7.44, 10.72], [2.05, 7.86, 0.67], [1.25, 4.4, 3.61], [2.93, 9.82, 2.33], [9.27, 9.86, 9.69], [6.42, 6.02, 0.33], [0.41, 10.38, 1.12], [10.54, 8.33, 5.71], [2.42, 7.86, 8.65], [4.69, 5.2, 9.54], [2.65, 10.19, 10.35]], "O": [[8.18, 5.04, 4.56], [5.04, 8.68, 3.66], [9.12, 1.97, 8.44], [6.75, 8.42, 10.01], [9.08, 7.51, 7.98], [8.21, 2.19, 4.79], [7.01, 10.79, 4.55], [5.9, 3.75, 5.13], [0.17, 8.03, 9.72], [4.59, 9.3, 8.68], [2.64, 2.86, 5.22], [8.19, 4.26, 7.08], [6.06, 3.01, 8.16], [2.2, 5.97, 6.93], [9.88, 1.44, 10.82], [2.26, 10.37, 7.64], [7.6, 8.41, 1.62], [10.08, 8.44, 3.05], [1.85, 7.99, 4.07], [7.73, 8.02, 4.2], [0.5, 0.63, 9.18], [6.08, 8.96, 6.03], [2.71, 3.52, 0.15], [6.93, 0.79, 9.21], [3.52, 0.24, 4.29], [0.42, 4.38, 0.99], [9.67, 3.81, 2.91], [9.43, 0.49, 3.14], [0.6, 2.04, 2.23], [5.36, 3.47, 0.69], [3.92, 1.36, 1.04], [3.55, 3.29, 2.68], [3.57, 3.35, 7.65], [5.13, 10.18, 0.25], [5.11, 5.34, 6.99], [10.68, 6.28, 4.23], [10.76, 10.45, 7.14], [7.72, 3.8, 10.23], [8.75, 6.31, 2.37], [5.82, 6.51, 4.91], [3.72, 6.85, 2.13], [6.93, 1.21, 2.46], [5.66, 0.69, 6.83], [1.28, 1.55, 7.12], [8.07, 10.47, 6.99], [1.6, 5.69, 9.92], [1.17, 0.04, 3.7], [8.87, 7.17, 10.57], [0.03, 4.67, 5.82], [3.7, 5.13, 4.6], [7.31, 4.18, 2.07]], "Si": [[1.52, 7.28, 10.05], [5.2, 8.82, 10.13], [9.45, 8.15, 9.4], [2.83, 3.89, 4.01], [6.15, 8.04, 4.68], [8.45, 4.84, 2.97], [8.58, 7.85, 2.8], [7.96, 1.07, 3.68], [3.9, 3.02, 1.12], [3.97, 0.44, 10.52], [6.74, 4.34, 0.55], [5.68, 1.37, 8.43], [4.77, 4.3, 8.2], [1.32, 4.21, 10.53], [0.09, 0.53, 2.56], [0.31, 3.63, 2.41], [6.74, 10.45, 6.13], [10.46, 2.1, 9.42], [2.96, 9.48, 8.8], [7.39, 7.41, 0.28], [0.27, 7.87, 4.19], [1.94, 9.55, 0.95], [5.11, 5.13, 5.39], [10.41, 10.76, 10.55]], "Y": [[5.24, 10.79, 2.62], [9.24, 6.26, 6.26], [3.37, 1.25, 6.4], [1.5, 3.75, 7.19]]}}, "density": {"method": "The volume that VASP's r²SCAN+rVV10 gave after the learned potential's quench.", "known_error": "It was 4% from the measured density (root mean square) in 45 oxide glasses and dense films.", "g_per_cm3": 2.86}, "thermal_conductivity": {"method": "Calculated by the harmonic theory of Allen and Feldman, in r²SCAN+rVV10 without spin, by our plane-wave PAW DFT code. That relaxed the cell's atoms again at its volume, to 0.003 eV/Å, and found its force constants by perturbation theory, at 500 eV and Γ. They were interpolated to 4×4×4 wavevectors, with the long-ranged forces of the Born charges. A mode's diffusivity sums its couplings to the others by the heat flux, and we gave that sum's delta function a Gaussian's standard deviation of 1.5 meV, which is four spacings of the lower half of the modes. The modes have Bose–Einstein statistics, and the structure is frozen at every temperature. Anharmonicity, the long free paths of sound waves, any electrons' heat and a film's interfaces are left out.", "known_error": "It usually reads low, and it failed its check on films. For about 55 bulk oxide glasses at room temperature, it gave a median 0.8 of the measured value, and 0.65 to 1.1 for eight in ten. About a quarter of those were measured as diffusivities, which we multiplied by our own heat capacities. For 19 oxide and nitride films the median was 0.8 too, but that range was 0.5 to 1.6, and it predicted the changes between one laboratory's films no better than assuming none. In–Zn and In–Ga–Zn oxides read 0.45 to 0.75, and no oxide of Hf or Zr could be checked. Other temperatures are nearly unchecked, and the cold values can be much lower still, as Si₃N₄'s was at 100 K.", "at_300_k_w_per_m_k": 0.953, "along_x_y_and_z_at_300_k_w_per_m_k": [0.937, 1.01, 0.907], "by_temperature_w_per_m_k": {"100 K": 0.447, "150 K": 0.641, "200 K": 0.779, "250 K": 0.878, "300 K": 0.953, "400 K": 1.05, "500 K": 1.12, "600 K": 1.16}}, "dielectric_response": {"method": "Perturbation theory in r²SCAN+rVV10 by our DFT code, on a shifted 2×2×2 mesh, with the ions' part from the harmonic modes at Γ. One soft mode can dominate that part in a cell.", "known_error": "These weren't themselves checked against measurements. In 356 oxide cells both constants were a median 2% above those of a method in VASP, whose static constant erred by about 25% against measured oxides. That one was 1.6 to 1.8 times too high for five of nine films with much La or Zr, and only 0.4 to 0.6 of the four highest measured constants, those of Nb₂O₅, SrTa₂O₆, LaLuO₃ and a bismuth borate.", "electronic_dielectric_constant": 2.81, "static_dielectric_constant": 6.34, "mean_born_charges_e": {"Al": 2.77, "B": 2.07, "N": -2.08, "O": -1.8, "Si": 3.28, "Y": 3.66}}, "notes_on_the_results": {"caution": ["In this cell, as last relaxed in r²SCAN+rVV10 by our DFT code, boron has only two neighbours within 2 Å at 2 of 7 sites. The learned potential's fast quench often leaves such atoms, which a real glass needn't have. In r²SCAN+rVV10, cells with them typically have a harmonic mode at 1,800 to 2,100 cm⁻¹, which cells without them lack."]}, "run_times": ["r²SCAN+rVV10 relaxation, perturbation theory with a field and Allen–Feldman sums in our DFT code (103 atoms): 441 s on 16 vCPUs (AMD EPYC)."]}